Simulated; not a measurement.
{"formula": "La2Fe3Co", "space_group": "R-3m", "property": "magnetocrystalline anisotropy and orbital moments", "method": {"name": "r²SCAN with spin–orbit coupling, in the projected form, by second variation, summed by tetrahedra, without the spins' canting", "program": "dft", "known_error": "On 20 ferromagnetic metals in our tests, given their measured structures and orders, it had the measured easy direction for 16 and the anisotropy constant within a factor of two for 10, but another order can reverse its sign. r²SCAN has no unique form for spins that can tilt. On 60 random magnets with small cells, in the DFT code but with smearing, older PAW data and coarser k-meshes, the spin–orbit part in its multicollinear form, which we trust less, differed from the projected form's by a median of 21%, and had the other sign for 6."}, "notes": ["The anisotropy is for 0 K, and includes the dipolar energy. We haven't tested the orbital moments against measurements.", "The remaining notes are on the crystal's structure and ground state.", "r²SCAN puts the magnetic metals Cr, Fe and Co too low in energy beside many of their compounds, so one that has been made can seem unstable, most of all where that element is among its competing phases.", "r²SCAN can give a metal moments that are too large, or that the real one lacks, and can choose the wrong order."], "caution": "Some of these results are doubtful; see the notes after them.", "values": {"anisotropy_constant_MJ_per_m3": -0.39, "anisotropy_energy_meV_per_magnetic_atom": -0.065, "easy_plane_at_right_angles_to": "c", "direction_is_clear_of_the_k_point_error": true, "field_that_turns_it_out_of_the_plane_T": 1.2, "spin_magnetisation_T": 0.8, "orbital_moments_μB": {"spins along c": {"La": -0.014, "Co": 0.079, "Fe": 0.051}, "spins along a": {"La": -0.016, "Co": 0.087, "Fe": 0.046}}}, "structure": {"cell": {"a": 5.301, "c": 13.108}, "sites": [["La", "6c", 0, 0, 0.3739], ["Co", "3a", 0, 0, 0], ["Fe", "9d", 0.5, 0, 0.5]], "relaxed_in": "r²SCAN", "starting_structure": "a guess, made by putting other elements into a known structure and scaling its cell"}, "ground_state": {"method": "r²SCAN", "program": "dft", "energy_above_hull_meV_per_atom": 271, "magnetic_order": "ferromagnetic"}, "notes_on_the_results": {"notes": ["Spin–orbit coupling is added to the collinear state by second variation. In r²SCAN the spin moments within atomic spheres are La −0.43, Co 1.48, Fe 2.72 μB. The magnetic atoms are taken to be those of Co and Fe.", "The spins lie in the plane at right angles to c. Along c they cost 0.065 meV per magnetic atom more, so K = −0.393 MJ/m³, to within about 0.051 from the k-points and how they are summed.", "In meV per magnetic atom, the energy along a less that along c is made of −0.042 from spin–orbit coupling in second variation with smearing, −0.002 from removing the smearing and −0.021 from the dipolar fields between the atoms (without a sample's shape). Half the change in each element's spin–orbit energy is La −0.074, Co −0.051, Fe +0.092. That splits what two elements cause together equally between them, and would add up to the first part if second order were exact.", "Orbital moments are means over a site's atoms, projected on orthogonalised (Löwdin) atomic orbitals, in second variation, and positive where parallel to the atom's spin.", "As a magnet it has no easy axis, and so no magnetic hardness.", "The elements' parts nearly cancel, so second variation may be far off a self-consistent result.", "The dipolar part is summed over the spin density of the run without spin–orbit coupling. It leaves out each atom's field on itself, taking an atom to be all the points that lie nearest to it.", "In its projected form, r²SCAN sees the spin density only along the direction that is being tested, so a tilt of the spins away from that direction has no exchange field. Symmetry lets the spins cant when they lie along some of these directions. The projected form leaves out the energy of that canting, which can exceed the whole anisotropy, and reverse its sign.", "The finest k-mesh has 2,744 points. The directions' energies are summed on it by tetrahedra, which have no smearing but converge more slowly with the k-mesh. The density, the spin and orbital moments and the elements' shares have a Gaussian smearing of 0.1 eV. The PAW data and the cutoff, of 561 eV, are the defaults of the DFT code."]}, "run_times": {"this_property": ["r²SCAN single point (6 atoms, 7×7×7 k-mesh, spin-polarised): 20 s on 4 vCPUs (Intel Xeon).", "NumPy and SciPy, dipolar sum over the spin density: 3 s on 4 vCPUs (Intel Xeon).", "r²SCAN single point with force-theorem magnetic anisotropy, continued from the converged state (6 atoms, 7×7×7 k-mesh, 14×14×14 k-mesh for the non-self-consistent bands, spin-polarised): 2.3 min on 4 vCPUs (Intel Xeon).", "Together these used 11 vCPU-minutes."]}}